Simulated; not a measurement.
{"formula": "LiTl3Mo2O8", "space_group": "P6_3mc", "property": "electronic permittivity and Born charges", "method": {"name": "HSE06 perturbation theory, with the ions held, on the structure from r²SCAN", "program": "dft", "known_error": "In our tests of HSE06 on 19 crystals without moments, the electronic permittivity was typically 2% from the measured one, and at worst 35% too low."}, "notes": ["The indices and the reflectance, at normal incidence, hold well below the gap and above the vibrations, and the polarisability is by Clausius and Mossotti's relation. A single permittivity is a mean over directions, and the single index and the reflectance follow from the mean electronic permittivity. The principal indices are listed lowest first, and the birefringence is their spread.", "Tensors have x along a and y in the plane of a and b, and a Born tensor is that of the atom at its site's listed position, with a row for each direction of the field. An element's sites are numbered in the structure's order.", "The structure's stability wasn't tested in HSE06.", "The values leave out spin–orbit coupling.", "The remaining notes are on the crystal's structure and ground state.", "In a wide-gap oxide of Ti, V, Nb, Ta, Mo or W, the gap in r²SCAN is typically 0 to 15% below the measured edge of absorption, by our tests.", "With spin–orbit coupling a gap in r²SCAN is usually too narrow, so it needn't be nearer the real one than the gap without."], "values": {"electronic_permittivity": 3.8, "refractive_index": 1.95, "principal_refractive_indices": [1.935, 1.956, 1.956], "birefringence": 0.022, "reflectance_below_the_gap": 0.104, "electronic_polarisability_Å3_per_formula_unit": 28.4, "electronic_permittivity_tensor": [[3.83, 0, 0], [0, 3.83, 0], [0, 0, 3.74]], "born_charges_e": [{"site": "Li", "mean": 1.37, "tensor": [[1.38, 0, 0], [0, 1.38, 0], [0, 0, 1.34]]}, {"site": "Tl1", "mean": 1.99, "tensor": [[1.98, 0, 0], [0, 1.98, 0], [0, 0, 2.01]]}, {"site": "Tl2", "mean": 1.83}, {"site": "Tl3", "mean": 1.99, "tensor": [[2.01, 0, 0], [0, 2.01, 0], [0, 0, 1.95]]}, {"site": "Mo1", "mean": 3.93, "tensor": [[3.71, 0, 0], [0, 3.71, 0], [0, 0, 4.37]]}, {"site": "Mo2", "mean": 3.95, "tensor": [[4.35, 0, 0], [0, 4.35, 0], [0, 0, 3.16]]}, {"site": "O1", "mean": -1.81, "tensor": [[-0.9, 0, 0], [0, -0.9, 0], [0, 0, -3.62]]}, {"site": "O2", "mean": -1.37, "tensor": [[-0.74, 0, 0], [0, -0.74, 0], [0, 0, -2.62]]}, {"site": "O3", "mean": -2.11, "tensor": [[-3.09, 1.11, -0.58], [1.11, -1.8, 0.33], [-0.37, 0.21, -1.44]]}, {"site": "O4", "mean": -1.85, "tensor": [[-2.53, 0.76, -0.74], [0.76, -1.66, 0.43], [-0.79, 0.46, -1.36]]}]}, "structure": {"cell": {"a": 6.007, "c": 15.779}, "sites": [["Li", "2b", "1/3", "2/3", 0], ["Tl", "2a", 0, 0, 0.1021], ["Tl", "2a", 0, 0, 0.3575], ["Tl", "2b", "1/3", "2/3", 0.199], ["Mo", "2b", "1/3", "2/3", 0.5023], ["Mo", "2b", "1/3", "2/3", 0.7724], ["O", "2b", "1/3", "2/3", 0.391], ["O", "2b", "1/3", "2/3", 0.8824], ["O", "6c", 0.1711, 0.8289, 0.7366], ["O", "6c", 0.4932, 0.5068, 0.5421]], "relaxed_in": "r²SCAN", "starting_structure": "a measured one from the Crystallography Open Database"}, "ground_state": {"method": "r²SCAN", "program": "dft", "energy_above_hull_meV_per_atom": 0, "magnetic_order": "none"}, "run_times": {"this_property": ["HSE06 single point (28 atoms, 9 k-points): 22 s on 16 vCPUs (AMD EPYC).", "HSE06 DFPT permittivity and Born charges with their ground state (28 atoms, 9 k-points, further k-points of its own for the field's response): 67 s on 32 vCPUs (AMD EPYC).", "Together these used 42 vCPU-minutes."]}}